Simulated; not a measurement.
{"formula": "Y5RuAg4", "space_group": "P4/mmm", "property": "optical response and colour of a metal", "method": {"name": "r²SCAN", "program": "dft", "known_error": "In our tests on 21 metals, its reflectance near 633 nm missed the measured one by 4 percentage points in the median, but by 19 to 28 in copper, TiN and AuAl₂, and in an earlier test by 38 in VN."}, "notes": ["The spectrum is that of independent particles, without local fields or spin–orbit coupling. The free electrons' damping isn't calculated, but taken as 0.1 eV. The transitions between bands are smeared by 0.1 eV, and their lifetimes, which would smooth peaks and dips, are left out.", "A reflectance is a flat surface's at normal incidence, and the colour is that of its mirror reflection in daylight. They and ε are means over polarisations. The film is free-standing and has that mean ε, and the sunlight is AM1.5G. The sphere is far smaller than the wavelength, and a value for a range is a mean over photon energy.", "r²SCAN puts the filled d bands of Ag too high, so any transitions from them begin too low, in a true metal by some tenths of an eV.", "The lowest plasmon is taken as the first energy at which ε₁ rises through zero with an ε₂ under 2, or under 5 if that zero is sharp. The strongest peak of energy loss can lie far higher. Over 8 eV ε₁ often grazes zero, so the plasmon can be many eV wide, and another zero could have counted. Its energy hasn't been tested against measurement."], "values": {"unscreened_plasma_energy_of_free_electrons_eV": 4.31, "least_unscreened_plasma_energy_over_polarisations_eV": 4.16, "polarisation_of_plasmon_and_onset": "none, as they are those of the mean ε", "lowest_plasmon_eV": 11.47, "interband_onset_eV": null, "reflectance_percent": {"450 nm": 36, "550 nm": 47, "633 nm": 51, "650 nm": 51}, "permittivity_at_633_nm": {"ε1": -2.9, "ε2": 11}, "interband_ε2": {"0.5 eV": 73, "0.75 eV": 40, "1 eV": 21, "1.25 eV": 14, "1.5 eV": 12, "2 eV": 10, "3 eV": 6.8, "5 eV": 7.0}, "plasmonic_quality_−ε1/ε2_at_633_nm": 0.28, "colour_CIELAB": {"L*": 74, "a*": 1, "b*": 12, "C*": 12}, "sunlight_absorbed_by_an_opaque_piece_percent": 41, "daylight_through_a_10_nm_film_percent": 43, "width_of_hyperbolic_range_eV": 0.0, "absorption_of_a_small_sphere_in_water_um2_per_um3": {"400 to 700 nm": 28, "700 to 1350 nm": 8.1}, "mean_interband_ε2_from_800_to_2500_nm": 27}, "structure": {"cell": {"a": 3.541, "c": 18.273}, "sites": [["Y", "1a", 0, 0, 0], ["Y", "2g", 0, 0, 0.2037], ["Y", "2g", 0, 0, 0.411], ["Ru", "1d", 0.5, 0.5, 0.5], ["Ag", "2h", 0.5, 0.5, 0.1008], ["Ag", "2h", 0.5, 0.5, 0.3059]], "relaxed_in": "r²SCAN", "starting_structure": "a calculated one from the Alexandria database"}, "ground_state": {"method": "r²SCAN", "program": "dft", "energy_above_hull_meV_per_atom": 14, "magnetic_order": "none"}, "notes_on_the_results": {"notes": ["The free electrons' plasma energy is 4.31 eV (4.4 across c and 4.2 along c). The mean ε₁ first rises through zero at 2.76 eV, but with an ε₂ of 7.0 that is too damped to count as a plasmon. The lowest zero that is sharp, or has little loss, is the plasmon at 11.47 eV.", "Up to 8 eV, the mean ε₂ of the transitions between bands has a local peak of 8.6 at 4.0 eV. It is already over 1 at 0.3 eV, the lowest energy that is looked at, so no onset is given. A clear window, in which it stays under 1 just above the plasmon, is looked for only where the plasmon lies under 5 eV.", "At 633 nm, depending on the polarisation, it reflects 48% across c and 57% along c, a contrast of 9 points.", "The absorption of a small sphere of it in water has no strong, clear peak between 0.5 and 5 eV, but rises to 67 μm² per μm³ by 5 eV. The sphere's plasmon needs ε₁ near −3.5 and a small ε₂.", "From 5.20 eV to 5.98 eV, ε₁ is negative for one polarisation and positive for another, and that is the widest of several such stretches. But to count as hyperbolic it has to be larger in size than ε₂ in both, and no such range is 0.05 eV wide. Within that stretch it comes nearest at 5.78 eV, where ε is −1.0 + 6.6i across c and 1.0 + 6.7i along c."]}, "run_times": {"this_property": ["r²SCAN single point with independent-particle optics (10 atoms, 288 k-points, 171 bands, k·p interpolation between the k-points): 1.9 min on 4 vCPUs (AMD EPYC)."]}}